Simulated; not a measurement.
{"formula": "Ag2SO3", "space_group": "P2_1/c", "property": "point defect", "of": {"defect": "Cl on O's site", "site": ["O", "4e", 0.3086, 0.6944, 0.4721]}, "method": {"name": "r²SCAN supercell at one k-point, searched from several starting structures in PBEsol, corrected for its size, and set against HSE06's band edges", "program": "VASP 6.6.1, with our DFT code for the band edges and the permittivity, and pydefect 0.10.1 for the correction"}, "notes": ["The remaining notes are on the crystal's structure and ground state.", "r²SCAN puts Cu's and Ag's filled d levels too high, so such a compound's gap is typically 0.8 to 1.5 eV too narrow, and can close."], "caution": "Some of these results are doubtful; see the notes after them.", "structure": {"cell": {"a": 4.603, "b": 8.01, "c": 10.276, "beta": 111.88}, "sites": [["Ag", "4e", 0.069, 0.0217, 0.2027], ["Ag", "4e", 0.3652, 0.1129, 0.5641], ["S", "4e", 0.313, 0.7076, 0.6201], ["O", "4e", 0.1644, 0.6238, 0.1281], ["O", "4e", 0.3086, 0.6944, 0.4721], ["O", "4e", 0.3462, 0.2196, 0.784]], "relaxed_in": "r²SCAN", "starting_structure": "a measured one from the Crystallography Open Database"}, "values": {"host_band_gap_eV": 3.51, "stable_charges": [1, 0, -1], "further_charges_may_be_stable": true, "transition_levels": [{"charges": "+1/0", "above_valence_band_eV": 1.51, "below_conduction_band_eV": 2.0}, {"charges": "0/-1", "above_valence_band_eV": 2.24, "below_conduction_band_eV": 1.27}], "formation_energy_with_fermi_level_at_valence_band_top_eV": {"+1": 0.09, "0": 1.6, "-1": 3.83}, "formation_energy_with_fermi_level_in_mid_gap_eV": 1.6, "growth_for_these_energies": {"favours_the_defect": "most", "chemical_potentials_from_elements_at_0_K_eV": {"Cl": -1.2, "O": -1.63}, "in_equilibrium_with": ["the phases into which the crystal would decompose, in its place", "Cl₂ gas at 1000 K and 1 bar", "solid AgS₂ (structure by analogy)", "solid Ag₃SO₄ from our own calculations", "solid Ag₂S₂O₇ from the Materials Project"]}, "unpaired_electrons": {"+1": 0, "0": 1, "-1": 0}, "capture_of_a_carrier": {"charge_before": 1, "captures": "electron", "zero_phonon_line_eV": 2.0, "relaxation_energy_eV": 1.06, "mean_phonon_energy_meV": 54, "huang_rhys_factor": null, "classical_barrier_to_nonradiative_capture_eV": 0.21, "emission_peak_if_radiative_eV": 0.94, "emission_width_at_300_K_eV": 0.64}}, "ground_state": {"method": "r²SCAN", "program": "our DFT code", "energy_above_hull_meV_per_atom": 97, "magnetic_order": "none"}, "notes_on_the_results": {"notes": ["Charges from +1 to −3 were calculated, in a supercell of 96 atoms whose images lie 12.2 Å apart. There, at one mean-value k-point, away from Γ, VASP relaxed 21 defect structures with PBEsol, and then, with r²SCAN, the best at each charge that the defect held. A relaxation stops, often at its first step in the second functional, once it is predicted to gain under 4 meV more in the first or 8 meV in the second, and that gain is counted. One that runs out of steps may have up to 50 meV left. The size correction (after Kumagai and Oba) uses a static permittivity of 8.4 to 11.1 by axis. Of three sites it is on the one that is lowest at a charge of +1, by 0.11 and 0.25 eV in PBEsol. Its other charges were started only there, and on another site its levels may differ.", "Aligned by the mean electrostatic potential, HSE06's valence-band top lies 0.67 eV below r²SCAN's, and its conduction-band bottom 0.31 eV above r²SCAN's, whose gap is 2.54 eV with the supercell's settings. Unless it is said below, a deep level stays put while those edges move, so its depth changes by that edge's shift.", "At a charge of +1, it has 1 S at 2.35 Å and 2 Ag at 2.45 to 2.65 Å, where O had 1 S at 1.52 Å and 2 Ag at 2.28 to 2.42 Å, and lies 0.4 Å off the site. At a charge of 0, with one unpaired electron and 59% of the atoms' spin on one S and one O, it has 2 Ag at 2.37 to 2.57 Å and 1 S at 2.85 Å, where O had 1 S at 1.52 Å and 2 Ag at 2.28 to 2.42 Å, and lies 1.0 Å off the site. At a charge of −1, it has 3 Ag at 2.39 to 2.79 Å, where O had 1 S at 1.52 Å and 2 Ag at 2.28 to 2.42 Å (of which 1 S is now 3.01 Å away), and lies 1.4 Å off the site. At a charge of −3, it has 4 Ag at 2.51 to 2.85 Å, 1 S at 2.95 Å and 1 O at 3.00 Å, where O had 1 S at 1.52 Å and 2 Ag at 2.28 to 2.42 Å (of which 1 S is now 3.36 Å away), and lies 1.8 Å off the site, and one Ag atom has moved 1.9 Å towards the defect's site.", "These energies put the crystal 97 meV per atom above its competing phases of other formulas, so it is taken as level with them, which narrows the chemical potentials' range or fixes them.", "At a charge of +1 the defect can capture an electron from the conduction-band bottom, which frees 2.00 eV. The atoms then move, by 7.0 amu^½ Å in mass-weighted distance, and give 1.06 eV to phonons, so the emission peaks at 0.94 eV. Of that relaxation, 0.21 eV is the correction for the cell's size, mostly for the ions' polarisation beyond it. The motion and its forces are only those within the cell. By the forces that set off that motion, the phonons' mean energy is 54 meV, and so the Huang–Rhys factor is 19. That makes the band 0.57 eV wide at half its height in the cold, and 0.64 eV at 300 K. The two states' parabolas cross 0.21 eV up, which is the classical barrier to capture without light. Any error in HSE06's gap passes into these energies. Stiff modes rule the phonons' mean energy, and far softer ones the atoms' motion, so that Huang–Rhys factor can't be trusted. The electron is taken from its band's edge, though by this method it first traps itself in this crystal, by perhaps 0.56 eV, which would lower the zero-phonon line by as much. In our tests in GaN, this method's emission peaks were 0.15 to 0.9 eV too low.", "At a charge of −3 at least one starting structure didn't settle, or rearranged the whole cell, and is left out.", "At a charge of −3, but for the move of the conduction-band bottom to HSE06's, electrons are bound hardly more deeply than in the perfect crystal, if at all, and may lie on the host. So that charge isn't counted. Whether a charge more negative than −1 is stable isn't known, since that turns on an energy that this method can't give.", "These numbers aren't settled, and are only for information. With the Fermi level at the valence-band top, the formation energy came out at 6.85 eV at a charge of −2 and 9.54 eV at −3. Counted from the valence-band top, the runs put the level (−1/−3) at 2.85 eV.", "Cl₂ and O₂ are taken as no richer than at 1000 K and 1 bar, and all else is at 0 K. No growth is in equilibrium with so unstable a crystal. Its own atoms' chemical potentials are on average 0.10 eV higher than those that are used, and one element's may be many times that, which would shift the formation energies, but not the levels.", "Only the nearest neighbours are listed, so longer bonds may be left out. HSE06 often makes so wide a gap too narrow, by a few tenths of an eV or, in the widest, by over 2 eV, so levels may lie further from one edge or both than is given, and one just inside the true gap may be missed. The edges' error also passes into the formation energies of charged states, and of those with a shallow or localised carrier."], "on_the_method": {"known_error": "Twenty donors' levels were 0.15 eV from measured ones on average, but the seven deeper than 0.1 eV were 0.4 off and the worst 1.4; formation energies were 0.5 eV off for Schottky and Frenkel pairs, nearly all in halides, and a like calculation of neutral oxygen vacancies was 0.8 eV off."}}, "run_times": {"this_property": ["Our DFT code, r²SCAN single point (24 atoms, 36 k-points): 14 s on 4 vCPUs (AMD EPYC).", "Our DFT code, HSE06 single point with band energies (24 atoms, 45 k-points, bands at 3 k-points): 5.0 min on 16 vCPUs (AMD EPYC).", "Our DFT code, r²SCAN single point with band energies (24 atoms, 64 k-points, bands at 4 k-points): 10 s on 16 vCPUs (AMD EPYC).", "Our DFT code, r²SCAN DFPT Γ-point phonons, permittivity and Born charges with their ground state (24 atoms, 54 k-points, further k-points of its own for the field's response): 6 s on one H100 GPU.", "pydefect, finite-size charge corrections, 25 runs: 2 to 3 s each on 4 vCPUs, summing to 58 s.", "Its runs, timed or not, include those on the perfect crystal, and any on an element, but not those behind its hull of competing phases."]}}